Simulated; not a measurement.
{"formula": "Hf2Zn2Al", "space_group": "Cmmm", "property": "relaxed structure and formation energy", "method": {"name": "r²SCAN", "program": "dft", "known_error": "On alloys and other crystals with few anions or none in our tests, it missed measured formation enthalpies by 0.05 eV per atom and volumes by 1.5% on average. Its competing phases and elements may have used any of our builds. Put on one zero, their energies agreed within 0.13 meV per atom in nine of ten, but about one magnetic run in fifty ended in another state."}, "notes": ["A learned potential took the relaxation's first steps, and DFT finished it. No distortion of lower symmetry was looked for, except any that an order of spins or orbitals brings, so the crystal may be unstable against one.", "The values with spin–orbit coupling rest on a further run, with no atom moved. All the others leave it out.", "The hull is built from a list of measured and predicted phases of these elements, in the same method. Most of those were relaxed by a learned potential and then loosely by DFT, which in a few left the potential's cell as it was.", "In our tests the cohesive energies of 22 transition metals missed by 0.4 eV per atom on average, and a compound carries its elements' errors in proportion.", "The states at the Fermi level are averaged over about 0.1 eV.", "The formation energy is relative to hcp Hf, hcp Zn and fcc Al.", "Our list of phases has no other structure of this formula, so none was compared."], "values": {"formation_energy_eV_per_atom": -0.341, "energy_above_hull_meV_per_atom": 26, "cohesive_energy_eV_per_atom": 4.19, "band_gap_eV": 0.0, "states_at_fermi_level_per_eV_per_atom": 0.45, "unenhanced_sommerfeld_coefficient_mJ_per_K2_per_mol_of_atoms": 1.06, "density_g_per_cm3": 9.91, "volume_Å3_per_atom": 17.25, "magnetic_order": "none", "formation_energy_with_spin_orbit_eV_per_atom": -0.34, "band_gap_with_spin_orbit_eV": 0.0, "states_at_fermi_level_with_spin_orbit_per_eV_per_atom": 0.46, "dimensions_of_bonding": 3, "is_polar": false, "nearest_neighbours_Å": {"Zn–Zn": 2.5, "Zn–Al": 2.63, "Hf–Zn": 2.84}, "neighbours": {"Hf": "6 Zn (4 at 2.84 and 2 at 2.88 Å), 4 Al at 3.04 Å and 3 Hf (1 at 3.07 and 2 at 3.08 Å)", "Zn": "4 Zn (2 at 2.50 and 2 at 3.08 Å), 1 Al at 2.63 Å and 6 Hf (4 at 2.84 and 2 at 2.88 Å)", "Al": "2 Zn at 2.63 Å (180° apart), 8 Hf at 3.04 Å and 2 Al at 3.08 Å [cuboctahedron]"}, "lowest_mixture_of_other_formulas": [{"formula": "HfZn2", "space_group": "Fd-3m", "share_of_atoms": 0.48, "formation_energy_eV_per_atom": -0.288, "structure_is_from": "the Materials Project"}, {"formula": "Hf4Al3", "space_group": "P6/mmm", "share_of_atoms": 0.28, "formation_energy_eV_per_atom": -0.446, "structure_is_from": "the Materials Project"}, {"formula": "HfZnAl", "space_group": "Imma", "share_of_atoms": 0.24, "formation_energy_eV_per_atom": -0.435, "structure_is_from": "the Materials Project"}], "energy_above_that_mixture_meV_per_atom": 26}, "structure": {"cell": {"a": 4.236, "b": 13.199, "c": 3.084}, "sites": [["Hf", "4i", 0, 0.1162, 0], ["Zn", "4j", 0, 0.3005, 0.5], ["Al", "2c", 0.5, 0, 0.5]], "relaxed_in": "r²SCAN", "before_relaxation": {"source": "a calculated one from the Alexandria database", "space_group": "Cmmm", "cell": {"a": 4.281, "b": 13.349, "c": 3.079}, "sites": [["Hf", "4i", 0, 0.1146, 0], ["Zn", "4j", 0, 0.3008, 0.5], ["Al", "2c", 0.5, 0, 0.5]]}}, "notes_on_the_results": {"notes": ["No lower state came from starting with parallel or opposed spins."]}, "run_times": {"relaxation_and_ground_state": ["The learned potential PET-MAD, first guess at the structure, which DFT may not use (5 atoms): 12 s on 4 vCPUs (AMD EPYC).", "r²SCAN single point, 9 runs: from 6 s (5 atoms, 384 k-points, light settings) to 21 s (10 atoms, 192 k-points, spin-polarised, light settings) on 4 vCPUs (AMD EPYC), summing to 1.9 min.", "r²SCAN single point, 2 runs (10 atoms, 192 k-points, spin-polarised, light settings): 9 to 10 s each on 16 vCPUs (AMD EPYC).", "r²SCAN relaxation (5 atoms, 432 k-points, 5 steps): 17 s on 4 vCPUs (AMD EPYC).", "r²SCAN relaxation (5 atoms, 1,080 k-points, 4 steps): 10 s on 16 vCPUs (AMD EPYC).", "r²SCAN single point with band energies (5 atoms, 486 k-points, bands at 415 k-points): 19 s on 4 vCPUs (AMD EPYC).", "r²SCAN single point with density of states (5 atoms, 256 k-points, 2,048-point k-mesh for the density of states): 20 s on 4 vCPUs (AMD EPYC).", "r²SCAN+SOC single point with density of states (5 atoms, 256 k-points, 2,048-point k-mesh for the density of states): 24 s on 16 vCPUs (AMD EPYC).", "Together these used 26 vCPU-minutes."]}}